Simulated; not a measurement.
{"series": "β-Hydride elimination from nPr in Si(nPr)Z3, in the gas", "what_changes": "the ligand Z, which stays", "about": "These values are gathered from the members' own records, and the series may have further members that aren't given here. A pair of members is compared in the methods that have both. The methods disagree on it if two put it in opposite orders, each by more than any stated margin, and it's otherwise too close to tell if one is within that margin. Signs are counted likewise. A percentage is null where the mean size is within the margin. Agreement between methods doesn't show that they're right.", "quantities": [{"quantity": "the reaction's enthalpy at 298 K, in kJ/mol", "methods_and_checks": ["Single points, in Gaussian bases, on PBE0-D3(BJ) structures, with shared vibrational and spin–orbit terms. CCSD(T) is in a triple-zeta basis, with MP2's correction to quadruple zeta. A member may never have been made. The check that follows covers only the members that are marked as within it. On 16 measured enthalpies of reductive elimination (of H2, CH4, SiH4 or a halogen, mostly from groups 13 and 14), ωB97M-V is off by a mean of 11 kJ/mol (3.7%), and passes the marks that were set beforehand."], "members": [{"member": "SiH3(nPr) (Z = H)", "ωB97M-V": 112.4, "PBE0-D3(BJ)": 123.8, "r²SCAN-D4": 114.7, "ωB97M(2)": 112.9, "CCSD(T)": 108.0}, {"member": "SiMe3(nPr) (Z = Me)", "ωB97M-V": 118.4, "PBE0-D3(BJ)": 128.2, "r²SCAN-D4": 119.2, "ωB97M(2)": 118.3, "CCSD(T)": 114.5}, {"member": "Si(nPr)4 (Z = nPr, propyl)", "ωB97M-V": 119.6, "PBE0-D3(BJ)": 128.7, "r²SCAN-D4": 119.4, "ωB97M(2)": 119.3, "CCSD(T)": 115.7}, {"member": "Si(nPr)F3 (Z = F)", "ωB97M-V": 134.5, "PBE0-D3(BJ)": 145.2, "r²SCAN-D4": 137.6, "ωB97M(2)": 133.1, "CCSD(T)": 127.2}, {"member": "Si(nPr)Cl3 (Z = Cl)", "ωB97M-V": 138.8, "PBE0-D3(BJ)": 149.4, "r²SCAN-D4": 140.1, "ωB97M(2)": 139.5, "CCSD(T)": 133.4}, {"member": "Si(nPr)(NMe2)3 (Z = NMe2, dimethylamido)", "ωB97M-V": 119.8, "PBE0-D3(BJ)": 127.4, "r²SCAN-D4": 119.1, "ωB97M(2)": 118.3, "CCSD(T)": 114.6}, {"member": "Si(nPr)(OMe)3 (Z = OMe, methoxo)", "ωB97M-V": 127.2, "PBE0-D3(BJ)": 136.8, "r²SCAN-D4": 128.8, "ωB97M(2)": 126.2, "CCSD(T)": 121.9}], "agreement": {"margin": 4.0, "all methods": {"on_each_member's_sign": {"agree": 7, "disagree": 0}, "on_each_pair's_order": {"agree": 16, "disagree": 0, "too_close_to_tell": 5}}, "PBE0-D3(BJ) against ωB97M-V": {"on_each_member's_sign": {"agree": 7, "disagree": 0}, "on_each_pair's_order": {"agree": 17, "disagree": 0, "too_close_to_tell": 4}, "mean_difference": 9.83, "mean_absolute_difference_as_percent_of_the_mean_size": 7.9, "mean_absolute_difference_in_changes_between_members_as_percent_of_their_mean_size": 13.1}, "r²SCAN-D4 against ωB97M-V": {"on_each_member's_sign": {"agree": 7, "disagree": 0}, "on_each_pair's_order": {"agree": 17, "disagree": 0, "too_close_to_tell": 4}, "mean_difference": 1.17, "mean_absolute_difference_as_percent_of_the_mean_size": 1.1, "mean_absolute_difference_in_changes_between_members_as_percent_of_their_mean_size": 14.5}, "ωB97M(2) against ωB97M-V": {"on_each_member's_sign": {"agree": 7, "disagree": 0}, "on_each_pair's_order": {"agree": 18, "disagree": 0, "too_close_to_tell": 3}, "mean_difference": -0.443, "mean_absolute_difference_as_percent_of_the_mean_size": 0.6, "mean_absolute_difference_in_changes_between_members_as_percent_of_their_mean_size": 9.5}, "CCSD(T) against ωB97M-V": {"on_each_member's_sign": {"agree": 7, "disagree": 0}, "on_each_pair's_order": {"agree": 18, "disagree": 0, "too_close_to_tell": 3}, "mean_difference": -5.06, "mean_absolute_difference_as_percent_of_the_mean_size": 4.1, "mean_absolute_difference_in_changes_between_members_as_percent_of_their_mean_size": 11.8}}}, {"quantity": "the saddle point's enthalpy over the separate reactants at 298 K, in kJ/mol", "methods_and_checks": ["Single points, in Gaussian bases, on PBE0-D3(BJ) structures, with shared vibrational and spin–orbit terms. CCSD(T) is in a triple-zeta basis, with MP2's correction to quadruple zeta. A member may never have been made. The check that follows covers only the members that are marked as within it. A check on 9 measured activation energies (of β-hydride elimination from alkyls of B, Al and Ga, and of the decay of SiH4, Si2H6 and GeH4) missed its marks, as only 5 gave a saddle in PBE0. With ωB97M-V added for such saddles, 9 of the same cases give one, and ωB97M-V is off by a mean of 10 kJ/mol (6.3%), and most on Si2H6, whose saddle lies under its products. Its changes between like molecules are 83% off, and too few are clear for a verdict."], "members": [{"member": "SiH3(nPr) (Z = H)", "ωB97M-V": 311.2, "PBE0-D3(BJ)": 300.1, "r²SCAN-D4": 291.2, "ωB97M(2)": 320.2, "CCSD(T)": 318.0}, {"member": "SiMe3(nPr) (Z = Me)", "ωB97M-V": 357.4, "PBE0-D3(BJ)": 350.0, "r²SCAN-D4": 340.0, "ωB97M(2)": 363.4, "CCSD(T)": 361.3}, {"member": "Si(nPr)4 (Z = nPr, propyl)", "ωB97M-V": 343.3, "PBE0-D3(BJ)": 335.6, "r²SCAN-D4": 327.4, "ωB97M(2)": 348.2, "CCSD(T)": 348.4}, {"member": "Si(nPr)F3 (Z = F)", "ωB97M-V": 325.9, "PBE0-D3(BJ)": 320.2, "r²SCAN-D4": 309.2, "ωB97M(2)": 334.7, "CCSD(T)": 339.3}, {"member": "Si(nPr)Cl3 (Z = Cl)", "ωB97M-V": 317.5, "PBE0-D3(BJ)": 309.5, "r²SCAN-D4": 301.1, "ωB97M(2)": 325.6, "CCSD(T)": 326.3}, {"member": "Si(nPr)(NMe2)3 (Z = NMe2, dimethylamido)", "ωB97M-V": 336.8, "PBE0-D3(BJ)": 330.5, "r²SCAN-D4": 320.1, "ωB97M(2)": 339.5, "CCSD(T)": 339.4}, {"member": "Si(nPr)(OMe)3 (Z = OMe, methoxo)", "ωB97M-V": 321.2, "PBE0-D3(BJ)": 312.8, "r²SCAN-D4": 301.7, "ωB97M(2)": 326.2, "CCSD(T)": 327.7}], "agreement": {"margin": 4.0, "all methods": {"on_each_member's_sign": {"agree": 7, "disagree": 0}, "on_each_pair's_order": {"agree": 19, "disagree": 0, "too_close_to_tell": 2}}, "PBE0-D3(BJ) against ωB97M-V": {"on_each_member's_sign": {"agree": 7, "disagree": 0}, "on_each_pair's_order": {"agree": 20, "disagree": 0, "too_close_to_tell": 1}, "mean_difference": -7.8, "mean_absolute_difference_as_percent_of_the_mean_size": 2.4, "mean_absolute_difference_in_changes_between_members_as_percent_of_their_mean_size": 10.2}, "r²SCAN-D4 against ωB97M-V": {"on_each_member's_sign": {"agree": 7, "disagree": 0}, "on_each_pair's_order": {"agree": 20, "disagree": 0, "too_close_to_tell": 1}, "mean_difference": -17.5, "mean_absolute_difference_as_percent_of_the_mean_size": 5.3, "mean_absolute_difference_in_changes_between_members_as_percent_of_their_mean_size": 9.3}, "ωB97M(2) against ωB97M-V": {"on_each_member's_sign": {"agree": 7, "disagree": 0}, "on_each_pair's_order": {"agree": 20, "disagree": 0, "too_close_to_tell": 1}, "mean_difference": 6.36, "mean_absolute_difference_as_percent_of_the_mean_size": 1.9, "mean_absolute_difference_in_changes_between_members_as_percent_of_their_mean_size": 14.5}, "CCSD(T) against ωB97M-V": {"on_each_member's_sign": {"agree": 7, "disagree": 0}, "on_each_pair's_order": {"agree": 19, "disagree": 0, "too_close_to_tell": 2}, "mean_difference": 6.73, "mean_absolute_difference_as_percent_of_the_mean_size": 2.0, "mean_absolute_difference_in_changes_between_members_as_percent_of_their_mean_size": 21.3}}}]}